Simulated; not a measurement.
{"formula": "ThHg3", "space_group": "P6_3/mmc", "property": "Bader charges", "method": {"name": "r²SCAN, with Bader's analysis of the density", "program": "our DFT code", "known_error": "In our tests on over 100 crystals, our DFT code's and VASP's mean charges of an element differed by 0.01 e in the median, and by about 0.3 e at most, in perchlorates, where our DFT code's match a calculation with all the electrons."}, "notes": ["A Bader charge is not an oxidation state: in a salt it's usually smaller, and in an alloy it also counts how the atoms share the space.", "Our own script averages the atoms' charges, and gives any maximum of the density on a bond between two like atoms of a non-metal or metalloid to those atoms.", "Electrons between the atoms, as in an electride, count as an atom's unless the density has a maximum there.", "The values leave out spin–orbit coupling."], "values": {"mean_charges_e": {"Th": 1.82, "Hg": -0.61}, "mean_basin_volumes_Å3": {"Th": 23.4, "Hg": 25.3}}, "structure": {"cell": {"a": 6.798, "c": 4.972}, "sites": [["Th", "2c", "1/3", "2/3", 0.25], ["Hg", "6h", 0.8386, 0.6772, 0.25]], "relaxed_in": "r²SCAN", "starting_structure": "a measured one from the Crystallography Open Database"}, "ground_state": {"method": "r²SCAN", "program": "our DFT code", "energy_above_hull_meV_per_atom": 0, "magnetic_order": "none"}, "run_times": {"this_property": ["Our DFT code, r²SCAN single point with Bader charges (8 atoms, 640 k-points): 21 s on 4 vCPUs (AMD EPYC)."]}}